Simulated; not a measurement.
{"formula": "Ca5Pt2", "space_group": "C2/c", "property": "surface energy and work function", "of": {"face": "(1 0 0)", "termination": "Ca, with Pt at 1.70 Å beneath it as cut"}, "method": {"name": "r²SCAN on a slab", "program": "dft", "known_error": "In our r²SCAN tests, work functions were 0.2 eV too low on average and up to 0.7 (37 faces of 16 crystals), and five elements' mean surface energies within 21% of measurement; compounds' are untested."}, "notes": ["The surface stress is rough: in our test on one face of a metal, it went from 0.8 to 1.9 N/m with the mesh and the thickness.", "The cut breaks 19.7 Ca–Ca (3.60 to 3.71 Å) and 7.9 Ca–Pt (3.10 Å) bonds per nm², for the two new faces together.", "The slab is bare and stoichiometric. A learned potential (PET-OMat) chose its cut and starting positions, from which r²SCAN relaxed it. A reconstruction may have been missed, and no other thickness was tried.", "The values leave out spin–orbit coupling."], "structure": {"cell": {"a": 16.141, "b": 6.672, "c": 7.614, "beta": 97.49}, "sites": [["Ca", "4e", 0, 0.0713, 0.25], ["Ca", "8f", 0.0891, 0.3935, 0.9173], ["Ca", "8f", 0.2169, 0.078, 0.3223], ["Pt", "8f", 0.111, 0.2142, 0.5838]], "relaxed_in": "r²SCAN", "starting_structure": "a calculated one from the Materials Project", "slab": {"atoms": 28, "thickness_A": 16.0, "surface_cell": {"a": 6.67, "b": 7.61, "gamma": 90.0}}}, "values": {"surface_energy_J_per_m2": 0.6, "work_function_eV": 2.65, "tensile_surface_stress_averaged_over_directions_N_per_m": 0.8, "outer_atoms_move_out_from_slab_middle_A": {"Ca": -0.1}}, "ground_state": {"method": "r²SCAN", "program": "dft", "energy_above_hull_meV_per_atom": 0, "magnetic_order": "none"}, "run_times": {"this_property": ["The learned potential PET-OMat, first guess at the structure, which DFT may not use (14 atoms): 13 s on 4 vCPUs (AMD EPYC).", "The learned potential PET-OMat, screening and relaxations of candidate slabs, 3 runs (at most 112 atoms): from 46 s (1 face) to 4.5 min (15 faces) on 16 vCPUs, summing to 6.7 min.", "r²SCAN relaxation in a fixed cell, 5 runs (cell with vacuum): from 36 s (28 atoms, 30 k-points, 3 steps) to 5.0 min (56 atoms, 15 k-points, 5 steps) on 16 vCPUs (AMD EPYC), summing to 14 min.", "r²SCAN single point, 9 runs: from 43 s (14 atoms, 648 k-points) to 5.7 min (56 atoms, 35 k-points, cell with vacuum) on 16 vCPUs (AMD EPYC), summing to 23 min.", "Together these used 12 vCPU-hours.", "These runs were for 5 cuts of its faces together."]}}